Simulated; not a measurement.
{"formula": "MgZnSnF6", "space_group": "P312", "property": "Mössbauer parameters", "of": {"nucleus": "119Sn"}, "method": {"name": "r²SCAN", "program": "dft", "known_error": "In our tests its isomer shifts missed 27 measured ones by 0.12 mm/s on average, and its splittings were typically a quarter off, and too large for tin(II)."}, "notes": ["The parameters are for atoms at rest. Velocities are for the γ ray of 23.87 keV. The splitting has the sign of eQVzz, for the excited level's tabulated quadrupole moment Q of −132 mb (Stone, IAEA, INDC(NDS)-0833, 2021).", "The isomer shift is against CaSnO₃ or SnO₂, from the density at the nucleus by a straight line that is fitted to the measured shifts of 27 sites. How well it ranks similar crystals hasn't been tested.", "Spin–orbit coupling is left out, which can move the gradients at and beside Sn. In our tests it moved some heavy elements' by next to nothing, and Bi's in Bi₂Se₃ by over half.", "The remaining notes are on the crystal's structure and ground state.", "The gap of a halide in r²SCAN is typically 25 to 35% too narrow, by our tests."], "structure": {"cell": {"a": 5.294, "c": 5.104}, "sites": [["Mg", "1a", 0, 0, 0], ["Zn", "1c", "1/3", "2/3", 0], ["Sn", "1f", "2/3", "1/3", 0.5], ["F", "6l", 0.0284, 0.3273, 0.2137]], "relaxed_in": "r²SCAN", "starting_structure": "a calculated one from the Alexandria database"}, "values": {"sites": {"Sn": {"isomer_shift_mm_per_s": 4.63, "quadrupole_splitting_mm_per_s": 0.15, "Vzz_1e21_V_per_m2": -1.83, "asymmetry": 0, "Vzz_axis": "along c"}}}, "ground_state": {"method": "r²SCAN", "program": "dft", "energy_above_hull_meV_per_atom": 57, "magnetic_order": "none"}, "notes_on_the_results": {"notes": ["By Löwdin's projections, Sn's valence shell holds 1.95 s and 0.85 p electrons, of which the p orbital along the axis of Vzz holds 0.30 electrons, and the two across it 0.27 each on average. These counts move charge from anions to cations, so they compare only between sites with like neighbours, and to about 0.03 electron. In our tests an imbalance of under 0.2 electron followed the gradient poorly. In a few test crystals an s electron was worth about +3.6 mm/s of shift, and a p electron −0.4."]}, "run_times": {"this_property": ["r²SCAN single point with electric field gradients (9 atoms, 392 k-points): 9 s on 4 vCPUs (AMD EPYC).", "r²SCAN single point (9 atoms, 392 k-points): 16 s on 4 vCPUs (AMD EPYC).", "Together these used 1.7 vCPU-minutes."]}}